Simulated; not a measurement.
{"formula": "Na3WH8", "space_group": "I-42m", "property": "magnetic ground state among collinear orders", "method": {"name": "r²SCAN", "program": "dft", "known_error": "On insulators without a U in our tests, it told rightly whether a magnet has a net moment or is an antiferromagnet in 124 of 135, missed measured ordered moments by 0.4 μB on average, and gave an order to 9 of 22 that really have none. Its competing phases and elements may have used any of our builds. Put on one zero, their energies agreed within 0.13 meV per atom in nine of ten, but about one magnetic run in fifty ended in another state."}, "notes": ["The moments are spins alone, and a site's is that within a sphere whose radius is about 0.4 of its atom's shortest bond.", "The values with spin–orbit coupling rest on a further run, with no atom moved and the spins started along c. All the others leave it out.", "The crystal lies 6 meV per atom above another structure of this formula, one built by analogy with a form of K₃WH₈, in space group Cm."], "caution": "Some of these results are doubtful; see the notes after them.", "values": {"magnetic_order": "antiferromagnetic", "kind_of_order_is_decided_in_this_method": true, "net_moment_μB_per_formula_unit": 0.0, "site_moments_μB": {"W": [0.27, -0.27]}, "with_spin_orbit": {"sizes_of_spin_moments_μB": {"W": 0.27}}, "without_it_on_the_same_k_points": {"sizes_of_spin_moments_μB": {"W": 0.27}}, "list_of_orders": [{"order": "the ground state's order (spins opposed in all of the W–W pairs at 5.54 Å and half at 5.64 Å)", "energy_meV_per_magnetic_atom": -18.4}, {"order": "spins opposed in half of the W–W pairs at 5.54 Å and half at 5.64 Å", "energy_meV_per_magnetic_atom": -10.1}, {"order": "spins opposed in none of the W–W pairs at 5.54 Å and all at 5.64 Å", "energy_meV_per_magnetic_atom": -2.7}, {"order": "parallel spins", "energy_meV_per_magnetic_atom": 0}]}, "structure": {"cell": {"a": 5.537, "c": 8.11}, "sites": [["Na", "2a", 0, 0, 0], ["Na", "4d", 0, 0.5, 0.25], ["W", "2b", 0, 0, 0.5], ["H", "8i", 0.1242, 0.1242, 0.3206], ["H", "8i", 0.2197, 0.2197, 0.5603]], "relaxed_in": "r²SCAN", "starting_structure": "a calculated one from the Alexandria database"}, "ground_state": {"method": "r²SCAN", "program": "dft", "energy_above_hull_meV_per_atom": 6}, "notes_on_the_results": {"notes": ["By their coarse meshes of k-points, the list's energies can be several meV off.", "Spins are opposed in all of the W–W pairs at 5.54 Å and in half at 5.64 Å. The spins form alternating (110) layers, 3.9 Å apart.", "This is the lowest state found from five collinear starts. The list's distances and energies, per W, are from rougher runs with fewer k-points, on the structure relaxed from parallel spins. With the full k-points, and relaxed only where that promised a gain, this state lies 18.4 meV per W below parallel spins. Relaxing this order promised next to no gain, so its structure is the one to which the parallel start relaxed. The list leaves out the state without moments, which lies at +327.", "Where a spin is spread over several atoms, as here, the gap in r²SCAN was typically about half of HSE06's in our tests."]}}